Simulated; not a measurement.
{"formula": "NiAl3", "space_group": "Cmcm", "property": "plasma frequency and Fermi velocity", "method": {"name": "r²SCAN", "program": "The DFT code and BoltzTraP2 26.3.1", "known_error": "In our tests on 28 metals, its plasma frequencies missed the measured ones by 13% in the median and were mostly too high, most of all in the magnets Fe and FeSn, at 1.7 and 2.6 times the measured."}, "notes": ["BoltzTraP2 interpolated the bands from 333 irreducible k-points. The sums over the Fermi surface are at 300 K, without spin–orbit coupling. The plasma frequency is Drude's, unscreened. All electrons are taken to have one mean free path λ, which isn't calculated. Correlations that make electrons heavier are left out."], "caution": "The crystal's structure or ground state is in some doubt; see the notes after the results.", "structure": {"cell": {"a": 3.638, "b": 8.557, "c": 7.417}, "sites": [["Ni", "4c", 0, 0.229, 0.25], ["Al", "4c", 0, 0.9395, 0.25], ["Al", "8f", 0, 0.3543, 0.5537]], "relaxed_in": "r²SCAN", "starting_structure": "a calculated one from the Alexandria database"}, "values": {"plasma_frequency_eV": 5.79, "rms_fermi_velocity_1e5_m_per_s": 7.88, "resistivity_times_mean_free_path_1e-16_ohm_m2": 12.7, "lowest_plasma_frequency_eV": 4.94, "highest_plasma_frequency_eV": 6.19, "resistivity_times_mean_free_path_along_best_axis_1e-16_ohm_m2": 10.7, "resistivity_times_mean_free_path_along_worst_axis_1e-16_ohm_m2": 14.9}, "ground_state": {"method": "r²SCAN", "program": "dft", "energy_above_hull_meV_per_atom": 47, "magnetic_order": "none"}, "notes_on_the_results": {"notes": ["The plasma frequency is 6.19 eV along a, 6.16 along c and 4.94 along b, with a root mean square of 5.79. On their own k-mesh, these sums have 0.30 states per eV and atom at the Fermi level.", "The resistivity times λ is 10.7 × 10⁻¹⁶ Ω m² along a, 13.1 along c and 14.9 along b, with a harmonic mean of 12.7.", "The remaining notes are on the crystal's structure and ground state.", "The crystal lies 47 meV per atom above another structure of this formula, one from the Materials Project in space group Pnma."]}, "run_times": {"this_property": ["r²SCAN single point with band energies (8 atoms, 432 k-points, bands at 124 k-points): 11 s on 4 vCPUs (AMD EPYC).", "r²SCAN single point with band energies, 2 runs (8 atoms, 432 k-points): 8 s (bands at 333 k-points) and 8 s (bands at 320 k-points) on 16 vCPUs (Intel Xeon).", "BoltzTraP2, band interpolation and Boltzmann transport, 2 runs (8 atoms, 6 bands): 8 s (333 irreducible k-points) and 14 s (124 irreducible k-points) on 4 vCPUs (AMD EPYC).", "Together these used 6.5 vCPU-minutes."]}}